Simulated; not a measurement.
{"series": "The resistivity of Rh in place of an atom in conductors for wiring (those whose own defects typically add over 60 µΩ·cm per at.%)", "what_changes": "the conductor, and the site in a compound", "about": "These values are gathered from the members' own records, and the series may have further members that aren't given here. A pair of members is compared in the methods that have both. The methods disagree on it if two put it in opposite orders, each by more than any stated margin, and it's otherwise too close to tell if one is within that margin. Signs are counted likewise. A percentage is null where the mean size is within the margin. Agreement between methods doesn't show that they're right.", "quantities": [{"quantity": "the added resistivity in the dilute limit, in µΩ·cm per at.%, as a mean over directions", "methods_and_checks": ["The cold residual resistivity of a lone relaxed defect, by plane-wave PAW DFT, with no spin–orbit coupling. This method passed its lab check on elemental metals. The main method differed from the measured residual resistivities of 67 solutes and vacancies, in 12 elemental metals, by 30% on average, where our limit for passing is 35%. The 6 vacancies were off by a factor of 1.6 on average (5 too high), and the 12 solutes in cobalt by a factor of 1.6 on average (11 too low). The worst was a magnetic solute, too low by a factor of 4.9 in r²SCAN, but within a quarter in three other functionals. The main method differed from 6 less certain values, among them Ru's only two, by a factor of 2.3 on average. We found no measurement for Rh, Ir or a compound."], "members": [{"member": "CoSi: Rh on the Co site", "note": "Its final runs have a smearing of 0.03 eV, in place of our usual 0.1, unless this note says otherwise. Defects add very much in this crystal, as they do in semimetals. The value is only the slope at vanishing concentration, with the pure, cold crystal's Fermi level. A whole at.% would shift and blur the bands, and may add far less, as it may at room temperature. In r²SCAN, PBEsol, RPBE and LAK the program warns that the defect's disturbance fills the supercell.", "r²SCAN": 9.36, "PBEsol": 7.62, "RPBE": 7.92, "LAK": 11.2}, {"member": "CoSi: Rh on the Si site", "note": "Its final runs have a smearing of 0.03 eV, in place of our usual 0.1, unless this note says otherwise. Defects add very much in this crystal, as they do in semimetals. The value is only the slope at vanishing concentration, with the pure, cold crystal's Fermi level. A whole at.% would shift and blur the bands, and may add far less, as it may at room temperature. The small cell's value is 16% higher, so the large one's may not have converged. In r²SCAN its runs keep a smearing of 0.1 eV, since with 0.03 a fifth or more of the host's atoms have a moment, so the value may depend on the smearing, even by half or more. In r²SCAN it lies 0.8 eV above two separate defects, Rh on the Co site and Co on the Si site, so it's probably only metastable against parting into those. It has a moment only in r²SCAN, and r²SCAN tends to overstate metals' moments.", "r²SCAN": 1120.0, "PBEsol": 826.0, "RPBE": 819.0}, {"member": "MoSi2: Rh on the Mo site", "note": "Defects add very much in this crystal, as they do in semimetals. The value is only the slope at vanishing concentration, with the pure, cold crystal's Fermi level. A whole at.% would shift and blur the bands, and may add far less, as it may at room temperature. In r²SCAN, PBEsol, RPBE and LAK the program warns that the defect's disturbance fills the supercell.", "r²SCAN": 124.0, "PBEsol": 105.0, "RPBE": 113.0, "LAK": 154.0}, {"member": "MoSi2: Rh on the Si site", "note": "Defects add very much in this crystal, as they do in semimetals. The value is only the slope at vanishing concentration, with the pure, cold crystal's Fermi level. A whole at.% would shift and blur the bands, and may add far less, as it may at room temperature. The small cell's value is 45% higher, so the large one's may not have converged. In r²SCAN, PBEsol, RPBE and LAK the program warns that the defect's disturbance fills the supercell.", "r²SCAN": 294.0, "PBEsol": 255.0, "RPBE": 274.0, "LAK": 352.0}], "agreement": {"margin": 0.1, "PBEsol against r²SCAN": {"on_each_member's_sign": {"agree": 4, "disagree": 0}, "on_each_pair's_order": {"agree": 6, "disagree": 0}, "mean_difference": -88.4, "mean_absolute_difference_as_percent_of_the_mean_size": 22.9, "mean_absolute_difference_in_changes_between_members_as_percent_of_their_mean_size": 25.6}, "RPBE against r²SCAN": {"on_each_member's_sign": {"agree": 4, "disagree": 0}, "on_each_pair's_order": {"agree": 6, "disagree": 0}, "mean_difference": -83.4, "mean_absolute_difference_as_percent_of_the_mean_size": 21.5, "mean_absolute_difference_in_changes_between_members_as_percent_of_their_mean_size": 25.9}, "LAK against r²SCAN": {"on_each_member's_sign": {"agree": 3, "disagree": 0}, "on_each_pair's_order": {"agree": 3, "disagree": 0}, "mean_difference": 29.9, "mean_absolute_difference_as_percent_of_the_mean_size": 21.0, "mean_absolute_difference_in_changes_between_members_as_percent_of_their_mean_size": 19.7}}}]}